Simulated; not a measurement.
{"formula": "SrAlB3O7", "space_group": "Cmme", "property": "surface energy and band edges", "of": {"face": "(1 1 0)", "termination": "half a plane of BO, with O at 0.22 Å beneath it as cut"}, "method": {"name": "r²SCAN on a slab, with HSE06 for the band edges that are marked so", "program": "dft", "known_error": "In our tests on ten faces, ionisation energies were on average 0.4 eV off in HSE06 and 0.8 in r²SCAN, and up to 1.1 and 1.7 too low (MgO), and seven faces' affinities 0.3 and 0.4 eV off on average, and up to 0.9 and 1.2; the surface energy is untested."}, "notes": ["The band edges are the crystal's own, and leave out the face's states in the gap.", "The cut leaves half of one plane on each side, and a face that ends in a whole plane can have very different values.", "The cut breaks 15.8 Sr–O (2.53 to 2.67 Å) and 9.5 B–O (1.45 to 1.48 Å) bonds per nm², for the two new faces together.", "The slab is bare and stoichiometric. A learned potential (PET-OMat) chose its cut and starting positions, from which r²SCAN relaxed it, with its middle held. A reconstruction may have been missed.", "The remaining notes are on the crystal's structure and ground state.", "The gap in r²SCAN is typically 20 to 30% too narrow, by our tests."], "caution": "Some of these results are doubtful; see the notes after them.", "structure": {"cell": {"a": 8.089, "b": 11.849, "c": 4.41}, "sites": [["Sr", "4e", 0.25, 0.25, 0], ["Al", "4c", 0, 0, 0], ["B", "4b", 0.25, 0, 0.5], ["B", "8m", 0, 0.1353, 0.4629], ["O", "4g", 0, 0.25, 0.3462], ["O", "8m", 0, 0.1282, 0.7779], ["O", "16o", 0.145, 0.072, 0.304]], "relaxed_in": "r²SCAN", "starting_structure": "a guess, made by putting other elements into another crystal's structure, and relaxing or resizing it with learned potentials", "slab": {"atoms": 144, "thickness_A": 20.0, "surface_cell": {"a": 7.17, "b": 8.82, "gamma": 90.0}}}, "values": {"surface_energy_J_per_m2": 1.37, "ionisation_energy_eV": 7.87, "electron_affinity_eV": 1.66, "ionisation_energy_hse06_eV": 8.69, "electron_affinity_hse06_eV": 1.25, "gap_at_face_eV": 5.28, "filled_surface_states_above_valence_top_eV": 0.65, "empty_surface_states_below_conduction_bottom_eV": 0.27, "tensile_surface_stress_averaged_over_directions_N_per_m": -0.7, "outer_atoms_move_out_from_slab_middle_A": {"B": -0.13, "O": -0.82}}, "ground_state": {"method": "r²SCAN", "program": "dft", "energy_above_hull_meV_per_atom": 0, "magnetic_order": "none"}, "notes_on_the_results": {"notes": ["Relaxing moves O atoms by up to 1.3 Å, so the values are of a face that has rearranged, and may no longer end as it was cut.", "The gap is wider than any in our tests, so the band edges may be off by more than in those."]}, "run_times": {"this_property": ["The learned potential PET-OMat, first guess at the structure, which DFT may not use (24 atoms): 12 s on 4 vCPUs (AMD EPYC).", "The learned potential PET-OMat, screening and relaxations of candidate slabs, 3 runs (at most 128 atoms): from 3.2 min (1 face) to 25 min (13 faces) on 16 vCPUs (AMD EPYC), summing to 34 min.", "r²SCAN relaxation in a fixed cell, 6 runs (cell with vacuum): from 19 s (48 atoms, 8 k-points, 6 steps) to 99 s (144 atoms, 6 k-points, 7 steps) on 16 vCPUs (Intel Xeon), summing to 5.4 min.", "r²SCAN single point, 8 runs (cell with vacuum): from 17 s (72 atoms, 15 k-points) to 92 s (144 atoms, 9 k-points) on 16 vCPUs (Intel Xeon), summing to 5.6 min.", "r²SCAN single point, 5 runs: from 12 s (24 atoms, 75 k-points) to 59 s (48 atoms, 15 k-points, cell with vacuum) on 4 vCPUs (Intel Xeon), summing to 2.7 min.", "r²SCAN single point with band energies, 3 runs (cell with vacuum): from 84 s (72 atoms, 15 k-points, bands at 26 k-points) to 3.2 min (144 atoms, 9 k-points, bands at 16 k-points) on 16 vCPUs (Intel Xeon), summing to 7.4 min.", "r²SCAN single point with band energies (24 atoms, 45 k-points, bands at 1 k-point): 13 s on 4 vCPUs (Intel Xeon).", "HSE06 single point with band energies (24 atoms, 45 k-points, bands at 2 k-points): 9 s on 16 vCPUs (Intel Xeon).", "HSE06 single point, 3 runs (cell with vacuum): from 59 s (48 atoms, 6 k-points) to 3.5 min (96 atoms, 4 k-points) on 16 vCPUs (Intel Xeon), summing to 6.3 min.", "Together these used 16 vCPU-hours.", "These runs were for 3 cuts of its faces together."]}}